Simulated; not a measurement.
{"series": "A free film of polar orthorhombic (Pca2₁) HfO2 with (001) faces, 2 layers of cations thick, bare", "what_changes": "the strain", "about": "These values are gathered from the members' own records, and the series may have further members that aren't given here. A pair of members is compared in the methods that have both. The methods disagree on it if two put it in opposite orders, each by more than any stated margin, and it's otherwise too close to tell if one is within that margin. Signs are counted likewise. A percentage is null where the mean size is within the margin. Agreement between methods doesn't show that they're right.", "quantities": [{"quantity": "the film's energy over the compound's usual crystal, in meV per cation", "methods_and_checks": ["Single points, in VASP unless another code is named, on r²SCAN+rVV10 structures that the learned potential PET-MAD searched, at 0 K with static nuclei. One-shot HSE06 is HSE06's energy and levels on r²SCAN+rVV10's orbitals, without self-consistency. r²SCAN+rVV10's bare surface energies, as means over Wulff shapes, against 17 measured on oxides, nearly all by calorimetry on powders: 28% off on average (our mark is 25%), and 7 are too large in size; the changes between them are 79% off (mark 50%), and 37 of 49 go the right way. This missed our marks. The measurements disagree too: monoclinic ZrO2 has 3.45 J/m² by its heat of solution (Radha et al., 2009), and 1.93 by that of adsorbing water (Drazin and Castro, 2015). r²SCAN+rVV10's shifts of the outer atoms, against 18 from diffraction on TiO2, Al2O3, MgO and ZnO: 64% off on average (our mark is 40%), and 12 are too large in size; 16 of 18 have the right sign. This missed our marks. A search with twice the effort, from another seed, found a lower form, by over 0.02 J/m², in 0 of 40 bare films that keep their phase. The largest gain was 0.00 J/m², or 0% of their mean surface energy. The records give the forms so found, but a film with no such start may have missed as much."], "members": [{"member": "at its crystal's own lattice", "note": "It has left its phase, as it was cut.", "r²SCAN+rVV10": 1440.9, "r²SCAN": 1241.4, "PBEsol": 1185.6, "LDA": 1402.4, "one-shot HSE06": 1097.7, "HSE06": 1093.8}, {"member": "with its lattice free", "note": "It has left its phase, as it was cut. DFT relaxed no start in that phase.", "r²SCAN+rVV10": 929.2, "r²SCAN": 748.8, "PBEsol": 699.0, "LDA": 885.1, "one-shot HSE06": 619.7, "HSE06": 619.0}], "agreement": {"margin": 8.0, "all methods": {"on_each_member's_sign": {"agree": 2, "disagree": 0}, "on_each_pair's_order": {"agree": 1, "disagree": 0}}, "r²SCAN against r²SCAN+rVV10": {"on_each_member's_sign": {"agree": 2, "disagree": 0}, "on_each_pair's_order": {"agree": 1, "disagree": 0}, "mean_difference": -190.0, "mean_absolute_difference_as_percent_of_the_mean_size": 16.0, "mean_absolute_difference_in_changes_between_members_as_percent_of_their_mean_size": 3.7}, "PBEsol against r²SCAN+rVV10": {"on_each_member's_sign": {"agree": 2, "disagree": 0}, "on_each_pair's_order": {"agree": 1, "disagree": 0}, "mean_difference": -243.0, "mean_absolute_difference_as_percent_of_the_mean_size": 20.5, "mean_absolute_difference_in_changes_between_members_as_percent_of_their_mean_size": 4.9}, "LDA against r²SCAN+rVV10": {"on_each_member's_sign": {"agree": 2, "disagree": 0}, "on_each_pair's_order": {"agree": 1, "disagree": 0}, "mean_difference": -41.3, "mean_absolute_difference_as_percent_of_the_mean_size": 3.5, "mean_absolute_difference_in_changes_between_members_as_percent_of_their_mean_size": 1.1}, "one-shot HSE06 against r²SCAN+rVV10": {"on_each_member's_sign": {"agree": 2, "disagree": 0}, "on_each_pair's_order": {"agree": 1, "disagree": 0}, "mean_difference": -326.0, "mean_absolute_difference_as_percent_of_the_mean_size": 27.5, "mean_absolute_difference_in_changes_between_members_as_percent_of_their_mean_size": 6.6}, "HSE06 against r²SCAN+rVV10": {"on_each_member's_sign": {"agree": 2, "disagree": 0}, "on_each_pair's_order": {"agree": 1, "disagree": 0}, "mean_difference": -329.0, "mean_absolute_difference_as_percent_of_the_mean_size": 27.7, "mean_absolute_difference_in_changes_between_members_as_percent_of_their_mean_size": 7.2}}}, {"quantity": "the film's gap, in eV", "methods_and_checks": ["Single points, in VASP unless another code is named, on r²SCAN+rVV10 structures that the learned potential PET-MAD searched, at 0 K with static nuclei. One-shot HSE06 is HSE06's energy and levels on r²SCAN+rVV10's orbitals, without self-consistency. The crystals' ionisation energies in HSE06, one-shot or self-consistent, against 9 from photoemission on oxides and GaN: 7% off on average (our mark is 10%), and 3 are too large in size; the changes between them are 71% off (mark 50%), and 24 of 27 go the right way. This missed our marks. A search with twice the effort, from another seed, found a lower form, by over 0.02 J/m², in 0 of 40 bare films that keep their phase. The largest gain was 0.00 J/m², or 0% of their mean surface energy. The records give the forms so found, but a film with no such start may have missed as much. One-shot gaps are wider than self-consistent ones by 10% in TiO2, 32% in CeO2, and within 5% of them in our other compounds that had both."], "members": [{"member": "at its crystal's own lattice", "note": "It has left its phase, as it was cut.", "r²SCAN+rVV10": 4.8, "one-shot HSE06": 6.05, "HSE06": 5.94}, {"member": "with its lattice free", "note": "It has left its phase, as it was cut. DFT relaxed no start in that phase.", "r²SCAN+rVV10": 5.61, "one-shot HSE06": 6.91, "HSE06": 6.79}], "agreement": {"margin": 0.05, "all methods": {"on_each_member's_sign": {"agree": 2, "disagree": 0}, "on_each_pair's_order": {"agree": 1, "disagree": 0}}, "one-shot HSE06 against r²SCAN+rVV10": {"on_each_member's_sign": {"agree": 2, "disagree": 0}, "on_each_pair's_order": {"agree": 1, "disagree": 0}, "mean_difference": 1.27, "mean_absolute_difference_as_percent_of_the_mean_size": 24.5, "mean_absolute_difference_in_changes_between_members_as_percent_of_their_mean_size": 6.2}, "HSE06 against r²SCAN+rVV10": {"on_each_member's_sign": {"agree": 2, "disagree": 0}, "on_each_pair's_order": {"agree": 1, "disagree": 0}, "mean_difference": 1.16, "mean_absolute_difference_as_percent_of_the_mean_size": 22.3, "mean_absolute_difference_in_changes_between_members_as_percent_of_their_mean_size": 4.9}}}, {"quantity": "the vacuum's level beside the polarisation's negative face, over that beside its positive one, in eV", "methods_and_checks": ["Single points, in VASP unless another code is named, on r²SCAN+rVV10 structures that the learned potential PET-MAD searched, at 0 K with static nuclei. One-shot HSE06 is HSE06's energy and levels on r²SCAN+rVV10's orbitals, without self-consistency. It hasn't been checked against measurements. A search with twice the effort, from another seed, found a lower form, by over 0.02 J/m², in 0 of 40 bare films that keep their phase. The largest gain was 0.00 J/m², or 0% of their mean surface energy. The records give the forms so found, but a film with no such start may have missed as much."], "members": [{"member": "at its crystal's own lattice", "note": "It has left its phase, as it was cut.", "r²SCAN+rVV10": 0.0, "r²SCAN": 0.0, "PBEsol": 0.0, "LDA": 0.0}, {"member": "with its lattice free", "note": "It has left its phase, as it was cut. DFT relaxed no start in that phase.", "r²SCAN+rVV10": 0.0, "r²SCAN": 0.0, "PBEsol": 0.0, "LDA": 0.0}], "agreement": {"margin": 0.05, "all methods": {"on_each_member's_sign": {"agree": 0, "disagree": 0, "too_close_to_tell": 2}, "on_each_pair's_order": {"agree": 0, "disagree": 0, "too_close_to_tell": 1}}, "r²SCAN against r²SCAN+rVV10": {"on_each_member's_sign": {"agree": 0, "disagree": 0, "too_close_to_tell": 2}, "on_each_pair's_order": {"agree": 0, "disagree": 0, "too_close_to_tell": 1}, "mean_difference": 0.0, "mean_absolute_difference_as_percent_of_the_mean_size": null, "mean_absolute_difference_in_changes_between_members_as_percent_of_their_mean_size": null}, "PBEsol against r²SCAN+rVV10": {"on_each_member's_sign": {"agree": 0, "disagree": 0, "too_close_to_tell": 2}, "on_each_pair's_order": {"agree": 0, "disagree": 0, "too_close_to_tell": 1}, "mean_difference": 0.0, "mean_absolute_difference_as_percent_of_the_mean_size": null, "mean_absolute_difference_in_changes_between_members_as_percent_of_their_mean_size": null}, "LDA against r²SCAN+rVV10": {"on_each_member's_sign": {"agree": 0, "disagree": 0, "too_close_to_tell": 2}, "on_each_pair's_order": {"agree": 0, "disagree": 0, "too_close_to_tell": 1}, "mean_difference": 0.0, "mean_absolute_difference_as_percent_of_the_mean_size": null, "mean_absolute_difference_in_changes_between_members_as_percent_of_their_mean_size": null}}}]}